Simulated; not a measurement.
{"material": "Al0.83Sc0.17N with Lu on 16.7% of the cation sites, stress-free", "series": ["Wurtzites with 8 Lu on cation sites, in a cell of 48 formula units, stress-free: the host changes", "Al0.83Sc0.17N with 8 X on cation sites, in a cell of 48 formula units, stress-free: the element X changes", "Al0.83Sc0.17N with n Lu on cation sites, in a cell of 48 formula units, stress-free: the number n changes"], "method": "Plane-wave PAW DFT in our DFT code, with static nuclei, in a neutral periodic cell of 48 formula units, Al32Sc8Lu8N48. Structures were searched with the learned potential PET-MAD, which also proposed the steps, and relaxed on r²SCAN+rVV10's forces at the k-point (¼, ¼, ¼). Values in r²SCAN, PBEsol and LDA are each relaxed again in that functional, on its own lattice, and HSE06's are single points on the r²SCAN+rVV10 structures. Energies, gaps and charges are taken on four k-points that include Γ, after a search for lower electronic states, which also tries spin in the main method, and in the others if the gap is narrow. A gap is between the last filled and the first empty level there, a defect's included. The smooth cutoff is centred at 570 eV, or 510 eV in HSE06. The cell's size and c/a are free, and it keeps its hexagonal or cubic shape. The cations are in one fixed quasi-random arrangement. Coordinations are Hoppe's effective ones, with their weighted bond lengths. The layered structure is the wurtzite's own cell, relaxed with each column's mean buckling held at zero, so it needn't be a minimum. Rock salt and zinc blende have a quasi-random arrangement of their own. Two cells' levels are lined up by the mean electrostatic potential at their N atoms. There is no vibrational, surface or interface energy.", "known_errors": ["The checks against measurements give mean differences, for r²SCAN+rVV10 unless another method is named. Our marks were set beforehand. A value's is in brackets, and changes between compositions or stresses have to be within 50% of their size, with 80% going the right way.", "The lattice constant a, against AlScN and GaScN films: 0.8% off on 13 values (mark 1%); the changes are 31% off; 9 of 9 go the right way. This met our marks.", "The ratio c/a, against AlScN, AlBN, GaScN and ZnMgO films: 0.9% off on 20 values (mark 1.5%); the changes are 33% off; 12 of 12 go the right way. This met our marks.", "The HSE06 gap, against AlScN, AlBN, AlYN and ZnMgO films: 12% off on 13 values (mark 10%); the changes are 39% off; 7 of 8 go the right way. This missed our marks.", "The dopant's share past which rock salt is lower than wurtzite, against where it first appears in films: 33% off on 4 values (mark 25%). This missed our marks. It's 49% against 35 to 40% in AlScN, 37% against 58% in ZnMgO, and 19% against 30% in AlCrN.", "Other dopants weren't checked, nor the effects of vacancies or strain.", "VASP's r²SCAN+rVV10 differs by 1% on 7 energies (of 339 meV per formula unit on average).", "In undoped crystals, on 33 energies (of 350 meV per formula unit on average), the differences from the RPA are 3% for r²SCAN+rVV10, 5% for r²SCAN, 9% for PBEsol, 6% for LDA and 4% for HSE06.", "A doped cell's stress-free phases are searched twice, the second time harder. So a lower form may remain.", "Another quasi-random arrangement of the dopants changed 36 energies between phases by 5% on average, and 27 meV per formula unit at most."], "energy_over_the_wurtzite_phase_meV_per_formula_unit": {"layered hexagonal (held flat)": {"r²SCAN+rVV10": 126.0, "r²SCAN": 136.3, "PBEsol": 89.2, "LDA": 82.9, "HSE06": 126.5, "methods_agree_on_the_sign": "yes"}, "rock salt": {"r²SCAN+rVV10": 167.5, "r²SCAN": 214.0, "PBEsol": 91.3, "LDA": 72.7, "HSE06": 184.5, "methods_agree_on_the_sign": "yes"}, "zinc blende": {"r²SCAN+rVV10": 107.1, "r²SCAN": 105.9, "PBEsol": 99.5, "LDA": 102.6, "HSE06": 111.4, "methods_agree_on_the_sign": "yes"}}, "lowest_of_these": {"r²SCAN+rVV10": "wurtzite", "r²SCAN": "wurtzite", "PBEsol": "wurtzite", "LDA": "wurtzite", "HSE06": "wurtzite"}, "changes": {"from": "AlN with Sc on 16.7% of the cation sites, stress-free", "the layered hexagonal (held flat) phase's energy over the wurtzite phase's, in meV per formula unit": {"r²SCAN+rVV10": -16.7, "r²SCAN": -17.0, "PBEsol": -16.1, "LDA": -15.1, "HSE06": -14.1, "methods_agree_on_the_sign": "yes"}, "the rock salt phase's energy over the wurtzite phase's, in meV per formula unit": {"r²SCAN+rVV10": -38.9, "r²SCAN": -36.1, "PBEsol": -27.1, "LDA": -26.9, "HSE06": -19.8, "methods_agree_on_the_sign": "yes"}, "the zinc blende phase's energy over the wurtzite phase's, in meV per formula unit": {"r²SCAN+rVV10": 31.0, "r²SCAN": 30.1, "PBEsol": 28.8, "LDA": 30.0, "HSE06": 31.1, "methods_agree_on_the_sign": "yes"}, "the wurtzite phase's gap, in eV": {"r²SCAN+rVV10": -0.51, "r²SCAN": -0.5, "PBEsol": -0.5, "LDA": -0.42, "HSE06": -0.61, "methods_agree_on_the_sign": "yes"}, "the wurtzite phase's last filled and first empty levels, in eV": {"HSE06": [0.1, -0.52]}}, "phases": {"wurtzite": {"search": "PET-MAD relaxed 51 starts, of which 51 kept this phase, and r²SCAN+rVV10 refined 2.", "r²SCAN+rVV10": {"a_A": 3.288, "c_A": 5.054, "c_over_a": 1.537, "mean_u": 0.3936, "least_and_most_buckling_of_a_column_A": [0.31, 0.66], "volume_per_cation_site_A3": 23.65, "by_element": {"Al": {"coordination": 4.0, "bond_A": 1.911, "bader_charge_e": 2.49}, "Lu": {"coordination": 4.0, "bond_A": 2.153, "bader_charge_e": 1.92}, "Sc": {"coordination": 4.0, "bond_A": 2.085, "bader_charge_e": 1.89}, "N": {"coordination": 3.7, "bond_A": 1.953, "bader_charge_e": -2.29}}}, "r²SCAN": {"a_A": 3.291, "c_A": 5.069}, "PBEsol": {"a_A": 3.293, "c_A": 5.041}, "LDA": {"a_A": 3.269, "c_A": 4.989}, "gap_eV": {"r²SCAN+rVV10": 3.75, "r²SCAN": 3.78, "PBEsol": 3.24, "LDA": 3.31, "HSE06": 4.55}}, "layered hexagonal (held flat)": {"r²SCAN+rVV10": {"a_A": 3.455, "c_A": 4.368, "c_over_a": 1.264, "mean_u": 0.5, "least_and_most_buckling_of_a_column_A": [0.0, 0.0], "volume_per_cation_site_A3": 22.58, "by_element": {"Al": {"coordination": 4.4, "bond_A": 1.976, "bader_charge_e": 2.5}, "Lu": {"coordination": 4.8, "bond_A": 2.184, "bader_charge_e": 1.92}, "Sc": {"coordination": 4.8, "bond_A": 2.111, "bader_charge_e": 1.89}, "N": {"coordination": 4.3, "bond_A": 2.021, "bader_charge_e": -2.3}}}, "r²SCAN": {"a_A": 3.46, "c_A": 4.378}, "PBEsol": {"a_A": 3.461, "c_A": 4.354}, "LDA": {"a_A": 3.434, "c_A": 4.313}, "gap_eV": {"r²SCAN+rVV10": 1.97, "r²SCAN": 2.0, "PBEsol": 1.54, "LDA": 1.46, "HSE06": 2.8}, "last_filled_and_first_empty_levels'_shifts_from_the_wurtzite_phase_eV": {"HSE06": [1.34, -0.41]}}, "rock salt": {"search": "PET-MAD relaxed 51 starts, of which 51 kept this phase, and r²SCAN+rVV10 refined 2.", "r²SCAN+rVV10": {"a_A": 4.269, "volume_per_cation_site_A3": 19.44, "by_element": {"Al": {"coordination": 5.7, "bond_A": 2.071, "bader_charge_e": 2.52}, "Sc": {"coordination": 5.9, "bond_A": 2.182, "bader_charge_e": 1.89}, "Lu": {"coordination": 5.9, "bond_A": 2.237, "bader_charge_e": 1.94}, "N": {"coordination": 5.6, "bond_A": 2.109, "bader_charge_e": -2.32}}}, "r²SCAN": {"a_A": 4.276}, "PBEsol": {"a_A": 4.267}, "LDA": {"a_A": 4.231}, "gap_eV": {"r²SCAN+rVV10": 1.47, "r²SCAN": 1.51, "PBEsol": 1.0, "LDA": 0.91, "HSE06": 2.27}, "last_filled_and_first_empty_levels'_shifts_from_the_wurtzite_phase_eV": {"HSE06": [1.21, -1.06]}}, "zinc blende": {"search": "PET-MAD relaxed 51 starts, of which 51 kept this phase, and r²SCAN+rVV10 refined 2.", "r²SCAN+rVV10": {"a_A": 4.569, "volume_per_cation_site_A3": 23.84, "by_element": {"Al": {"coordination": 4.0, "bond_A": 1.917, "bader_charge_e": 2.48}, "Sc": {"coordination": 4.0, "bond_A": 2.074, "bader_charge_e": 1.86}, "Lu": {"coordination": 4.0, "bond_A": 2.15, "bader_charge_e": 1.9}, "N": {"coordination": 3.8, "bond_A": 1.96, "bader_charge_e": -2.28}}}, "r²SCAN": {"a_A": 4.576}, "PBEsol": {"a_A": 4.571}, "LDA": {"a_A": 4.533}, "gap_eV": {"r²SCAN+rVV10": 3.14, "r²SCAN": 3.18, "PBEsol": 2.69, "LDA": 2.69, "HSE06": 3.92}, "last_filled_and_first_empty_levels'_shifts_from_the_wurtzite_phase_eV": {"HSE06": [-0.03, -0.66]}}}, "r²SCAN+rVV10_structure_of_the_wurtzite_phase": {"cell_A": [[9.863, 0.0, 0.0], [0.0, 11.389, 0.0], [0.0, 0.0, 10.107]], "fractional_positions": {"Al": "0.0068 0.0003 0.0038; 0.1673 0.2443 0.0084; 0.9966 0.1594 0.2475; 0.1665 0.4082 0.2484; 0.9975 0.0013 0.5006; 0.0016 0.1548 0.7547; 0.0068 0.4932 0.0065; 0.1682 0.7587 0.9990; 0.1639 0.9262 0.2505; 0.0055 0.5080 0.5034; 0.1626 0.7579 0.5050; 0.0030 0.6782 0.7601; 0.1633 0.9221 0.7534; 0.3263 0.9992 0.0049; 0.4941 0.2484 0.0027; 0.3409 0.1648 0.2452; 0.5009 0.4040 0.2574; 0.5079 0.2453 0.4968; 0.3324 0.1558 0.7574; 0.3301 0.4931 0.0166; 0.4932 0.7578 0.0059; 0.5001 0.9244 0.2469; 0.4925 0.7545 0.5001; 0.4902 0.9224 0.7606; 0.8408 0.2454 0.0015; 0.6670 0.1680 0.2456; 0.8337 0.2433 0.5004; 0.6671 0.1621 0.7575; 0.8355 0.7596 0.0057; 0.8345 0.9297 0.2467; 0.6627 0.4939 0.5045; 0.8443 0.9209 0.7624", "Lu": "0.1683 0.2422 0.4878; 0.1685 0.4143 0.7542; 0.0055 0.6698 0.2336; 0.6678 0.0087 0.5065; 0.8423 0.4073 0.7334; 0.6641 0.4936 0.9938; 0.8369 0.7518 0.4951; 0.6634 0.6778 0.7469", "Sc": "0.3343 0.9940 0.4945; 0.4915 0.4018 0.7392; 0.3314 0.6759 0.2393; 0.3341 0.5070 0.4789; 0.3281 0.6740 0.7485; 0.6656 0.0019 0.9871; 0.8360 0.4048 0.2568; 0.6582 0.6701 0.2445", "N": "0.0028 0.0025 0.1902; 0.1675 0.2417 0.2028; 0.9826 0.1574 0.4343; 0.1530 0.4227 0.4381; 0.0012 0.9989 0.6931; 0.1666 0.2290 0.7028; 0.0036 0.1625 0.9458; 0.1700 0.4115 0.9683; 0.0098 0.4851 0.1908; 0.1729 0.7754 0.1814; 0.0190 0.6629 0.4450; 0.1510 0.9166 0.4394; 0.0065 0.5255 0.6904; 0.1545 0.7645 0.6966; 0.0018 0.6664 0.9579; 0.1660 0.9202 0.9425; 0.3318 0.0037 0.1962; 0.5016 0.2465 0.1900; 0.3582 0.1645 0.4298; 0.5106 0.4053 0.4486; 0.3292 0.9985 0.7033; 0.5005 0.2221 0.6861; 0.3321 0.1626 0.9497; 0.4749 0.4058 0.9461; 0.3359 0.4854 0.2102; 0.4972 0.7689 0.1889; 0.3269 0.6880 0.4496; 0.5034 0.9062 0.4319; 0.3369 0.5056 0.6817; 0.4890 0.7735 0.6862; 0.3315 0.6622 0.9657; 0.4799 0.9141 0.9466; 0.6644 0.0061 0.1997; 0.8355 0.2328 0.1872; 0.6714 0.1866 0.4312; 0.8384 0.4166 0.4724; 0.6674 0.9951 0.7320; 0.8345 0.2192 0.6867; 0.6663 0.1854 0.9426; 0.8556 0.4059 0.9513; 0.6570 0.4889 0.2057; 0.8261 0.7698 0.1960; 0.6454 0.6559 0.4592; 0.8449 0.9286 0.4326; 0.6594 0.4948 0.6976; 0.8505 0.7648 0.7081; 0.6646 0.6855 0.9646; 0.8519 0.9169 0.9489"}}, "run_times": ["one phase's search with PET-MAD, and its r²SCAN+rVV10 relaxations in our DFT code (96 atoms): 169 s on 4 vCPUs (AMD EPYC).", "one phase's search with PET-MAD, and its r²SCAN+rVV10 relaxations in our DFT code, 5 runs (96 atoms): 158 to 327 s each on 8 vCPUs (AMD EPYC).", "one route's r²SCAN+rVV10 relaxations and elastic bands in our DFT code, with starts and steps from PET-MAD (96 atoms): 778 s on 8 vCPUs (AMD EPYC).", "r²SCAN+rVV10 single points in our DFT code, with a search for lower electronic states and Bader charges (96 atoms): 355 s on 16 vCPUs (AMD EPYC).", "the phases, bands and saddle relaxed again in r²SCAN, in our DFT code, with steps from PET-MAD (96 atoms): 633 s on 8 vCPUs (AMD EPYC).", "r²SCAN single points in our DFT code, with a search for lower electronic states (96 atoms): 232 s on 16 vCPUs (AMD EPYC).", "the phases, bands and saddle relaxed again in PBEsol, in our DFT code, with steps from PET-MAD (96 atoms): 439 s on 8 vCPUs (AMD EPYC).", "PBEsol single points in our DFT code, with a search for lower electronic states (96 atoms): 56 s on 16 vCPUs (AMD EPYC).", "the phases, bands and saddle relaxed again in LDA, in our DFT code, with steps from PET-MAD (96 atoms): 561 s on 8 vCPUs (AMD EPYC).", "LDA single points in our DFT code, with a search for lower electronic states (96 atoms): 65 s on 16 vCPUs (AMD EPYC).", "HSE06 single points in our DFT code, with a search for lower electronic states (96 atoms): 52 s on one H200."]}